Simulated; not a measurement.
{"formula": "ThSbTe", "space_group": "P4/nmm", "property": "plasma frequency and Fermi velocity", "method": {"name": "r²SCAN+rVV10", "program": "The DFT code and BoltzTraP2 26.3.1", "known_error": "In our tests on 28 metals, its plasma frequencies missed the measured ones by 13% in the median and were mostly too high, most of all in the magnets Fe and FeSn, at 1.7 and 2.6 times the measured."}, "notes": ["BoltzTraP2 interpolated the bands from 726 irreducible k-points. The sums over the Fermi surface are at 300 K, without spin–orbit coupling. The plasma frequency is Drude's, unscreened. All electrons are taken to have one mean free path λ, which isn't calculated. Correlations that make electrons heavier are left out."], "structure": {"origin_choice": 2, "cell": {"a": 4.429, "c": 9.121}, "sites": [["Th", "2c", 0.25, 0.25, 0.2644], ["Sb", "2a", 0.75, 0.25, 0], ["Te", "2c", 0.25, 0.25, 0.63]], "relaxed_in": "r²SCAN+rVV10", "starting_structure": "a calculated one from the Materials Project"}, "values": {"plasma_frequency_eV": 4.2, "rms_fermi_velocity_1e5_m_per_s": 7.02, "resistivity_times_mean_free_path_1e-16_ohm_m2": 22.0, "lowest_plasma_frequency_eV": 1.03, "highest_plasma_frequency_eV": 5.09, "resistivity_times_mean_free_path_along_best_axis_1e-16_ohm_m2": 15.4, "resistivity_times_mean_free_path_along_worst_axis_1e-16_ohm_m2": 160}, "ground_state": {"method": "r²SCAN+rVV10", "program": "dft", "energy_above_hull_meV_per_atom": 0, "magnetic_order": "none"}, "notes_on_the_results": {"notes": ["The plasma frequency is 5.09 eV in the ab plane and 1.03 along c, with a root mean square of 4.20. On their own k-mesh, these sums have 0.41 states per eV and atom at the Fermi level.", "The resistivity times λ is 15.4 × 10⁻¹⁶ Ω m² in the ab plane and 160 along c, with a harmonic mean of 22.0."]}, "run_times": {"this_property": ["r²SCAN+rVV10 single point with band energies (6 atoms, 294 k-points, bands at 56 k-points): 13 s on 4 vCPUs (AMD EPYC).", "r²SCAN+rVV10 single point with band energies, 6 runs (6 atoms, 294 k-points): from 6 s (bands at 126 k-points) to 15 s (bands at 726 k-points) on 16 vCPUs (AMD EPYC), summing to 62 s.", "BoltzTraP2, band interpolation and Boltzmann transport, 4 runs (6 atoms, 4 bands): from 4 s (126 irreducible k-points) to 6 s (288 irreducible k-points) on 4 vCPUs (AMD EPYC), summing to 19 s.", "Together these used 19 vCPU-minutes."]}}